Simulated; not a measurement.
{"formula": "HfV2", "space_group": "Fd-3m", "property": "relaxed structure and ground state", "method": {"name": "MS2", "program": "VASP 6.6.1", "in_general": "The crystal is relaxed with density functional theory in VASP, a plane-wave PAW code, using MS2, a meta-GGA functional, with spin. DFT starts from a learned potential's guess (PET-MAD or PET-OMat) where that lies near the starting structure, and from the starting structure too where the guess goes far. A few collinear magnetic orders are tried wherever a moment survives, and the relaxation keeps the starting symmetry unless such an order lowers it. All this is at 0 K, for perfectly ordered crystals, without zero-point energy, spin–orbit coupling, a Hubbard U or long-range dispersion forces. VASP gives the energies, forces and stresses, and our own optimiser moves the atoms and the cell, with the stress corrected for the finite cutoff. In our tests, runs on one structure settled in states up to 0.17 eV per atom apart, and volumes were up to 8% too small.", "caveats": ["In our tests on magnetic metals, MS2's runs in VASP on one structure settled in states up to 0.17 eV per atom apart."]}, "structure": {"origin_choice": 2, "cell": {"a": 7.267}, "sites": [["Hf", "8a", 0.125, 0.125, 0.125], ["V", "16d", 0.5, 0.5, 0.5]], "relaxed_in": "MS2", "starting_structure": "a measured one from the Crystallography Open Database", "before_relaxation": {"space_group": "Fd-3m", "origin_choice": 2, "cell": {"a": 7.387}, "sites": [["Hf", "8a", 0.125, 0.125, 0.125], ["V", "16d", 0.5, 0.5, 0.5]]}}, "values": {"volume_Å3_per_atom": 15.99, "density_g_per_cm3": 9.71, "formation_energy_eV_per_atom": 0.053, "band_gap_eV": 0.0, "magnetic_order": "antiferromagnetic", "net_spin_moment_μB_per_formula_unit": 0.0, "largest_atomic_spin_moment_μB": 0.47}, "measured": ["Measured at an unlisted temperature: a = 7.387 Å (Rapp and Benediktsson, Physics Letters A 74, 449, 1979; COD 1538991). The relaxed volume is 4.8% smaller."], "notes_on_the_results": {"notes": ["Relaxed HfV₂: space group Fd-3m, 6 atoms in the primitive cell, 15.99 Å³ per atom, 9.71 g/cm³", "Neighbours: Hf has 12 V at 3.01 Å and 4 Hf at 3.15 Å. V has 6 V at 2.57 Å and 6 Hf at 3.01 Å [icosahedron].", "Formation energy: 0.053 eV per atom, from hcp Hf (space group P6_3/mmc) and bcc V (space group Im-3m).", "Magnetism: undecided, since the lowest states are too close to rank with confidence. The results here are for one of them, which is antiferromagnetic, with no net moment. Spins are opposed in 2/3 of the V–V pairs at 2.57 Å. The spins form alternating (100) layers, 1.8 Å apart. The moments within atomic spheres, whose radii are about 0.4 of each atom's shortest bond and so grow with it, are V ±0.47 μB. DFT often gives a metal weak moments that the real one lacks, so these may not be real.", "This is the lowest state found from seven collinear starts. On the structure relaxed from parallel spins, rougher runs with fewer k-points give the states these energies in meV per V, by the share of V–V pairs that are opposed: this order (2/3 at 2.56 Å), −2.2; half at 2.56 Å (0.3 μB on V), −1.7; no moments, −0.1; parallel (no moment on V), 0. With the full k-points, and relaxed only where that promised a gain, this state lies 1.8 meV per V below parallel spins.", "This order strains the crystal by up to 2.3%, which is averaged out in the structure above.", "Band gap (MS2): none, so it is a metal. The density of states at the Fermi level, averaged over about 0.1 eV, is 2.02 per eV per atom."]}, "run_times": {"this_calculation": ["VASP, MS2 single point, 12 runs: from 99 s (6 atoms, 6×6×6 k-mesh, light settings) to 40 min (12 atoms, 108 k-points, spin-polarised, light settings) on 4 vCPUs (AMD EPYC), summing to 2.3 h.", "VASP, MS2 single point, 3 runs (6 atoms, 8×8×8 k-mesh, spin-polarised): 8.2 to 10 min each on 16 vCPUs, summing to 28 min.", "The learned potential PET-OMat, finite-difference Hessian to precondition DFT's relaxation, 3 runs (6 atoms): 9 to 10 s each on 4 vCPUs (AMD EPYC), summing to 28 s.", "VASP, MS2 relaxation, 3 runs (6 atoms, 6×6×6 k-mesh, spin-polarised): from 12 min (4 steps) to 16 min (5 steps) on 16 vCPUs, summing to 43 min.", "VASP, MS2 single point with band energies (6 atoms, 8×8×8 k-mesh, bands at 195 k-points, spin-polarised): 16 min on 16 vCPUs (AMD EPYC).", "Together these used 32 vCPU-hours."]}}